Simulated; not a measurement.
{"fragment": "Ti(NH)F4", "formula": "TiHNF4", "face": "TiN(100)", "about": "Part of a network of reactions for the thermal atomic layer deposition of TiN on itself. The slab was cut from the crystal at rev-vdW-DF2's lattice (a = 4.230 Å), and is 6.4 Å thick, with its lowest 50% of atoms held and N and Ti outermost. In rev-vdW-DF2 it had the lowest surface energy of 6 endings with the film's own formula, of 6 low-index faces that aren't polar, each in its smallest cell. In rev-vdW-DF2's tests of this slab with Cl, CO and an adatom, a finer k-mesh than the energies' moved an energy of adsorption by up to 0.03 eV (1.4%), a wider cell (where the site was the same) by 0.010 eV (0.5%), and more held layers by 0.12 eV (6.2%), where the percentages are of those energies' mean size. Its low work function can bring the program's warning of density in the vacuum, but 7.5 Å more vacuum moved the energies of NH₃, NH₂ and Br by under 0.001 eV (0.1% of their binding). Vibrations are taken on a rigid slab, so by the reduced mass the stretch of a bond to one of its N, other than H's, can be a quarter or more too low.", "method": "Plane-wave PAW DFT. rev-vdW-DF2 made the structures and vibrations, from starts that learned potentials proposed, and r²SCAN+rVV10, optB88-vdW and RPBE are single points on those structures. optB88-vdW is close kin to rev-vdW-DF2, so their agreement shows little, and RPBE has no dispersion, so it binds large fragments too weakly. A star marks what is adsorbed. Each fragment is alone in its cell on a clean face, where a film that grows is crowded and rough. Energies are electronic, with no zero-point energy unless they say so. The slab is Ti48N48, with its lowest 48 atoms held, in a cell of 1.07 nm² by 25 Å, with a dipole correction. Its k-mesh is 2×2 shifted for structures and 3×3 for energies, which are extrapolated from a Gaussian smearing of 0.2 eV. Each energy had a search for lower electronic states. rev-vdW-DF2's also tested for a magnet, and the other methods have spin only where it found one. Free molecules and solids were relaxed in rev-vdW-DF2 too, in cells and meshes of their own, and each method has one cutoff for them and the slab. Atoms count as bonded within 1.22 times the sum of their covalent radii plus 0.1 Å, and hollows of different stacking aren't told apart. Wavenumbers are with the slab held still, so by the reduced mass the stretch of a bond to one of its atoms is too low, by up to about half where that atom is much the lighter.", "search": "The learned potential PET-MAD relaxed 112 starts, which were made by docking it at random sites. It then tried 96 changes to the lowest. Another learned potential relaxed 144 more starts. DFT relaxed 2 of the proposed structures.", "known_errors": ["Against 9 binding energies of H, O and small molecules on Ru, Rh and Ir, derived from measurements, the mean absolute error was 0.33 eV (29% of the mean size) in rev-vdW-DF2, 0.49 (43%) in r²SCAN+rVV10, 0.33 (29%) in optB88-vdW and 0.29 (25%) in RPBE. In rev-vdW-DF2, all of them were too strong. RPBE's error is mostly that of NH₃ and two alkanes, which it binds too weakly or not at all. In rev-vdW-DF2, 7 differences between them of over 0.2 eV (0.61 on average) were 25% off, and 100% had the right sign. So rev-vdW-DF2 missed our pass mark (0.2 eV and 25%, with differences under 50% off and 85% right in sign). Trends between faces are barely tested. No measured case had a halogen, a precursor or a large ligand, or was on Mo or a compound.", "In all 26 whole reactions that were checked against tabulated enthalpies (of metal halides, carbonyls and RuO₄), all four methods put the way from the gaseous precursor to the film too far uphill, by a mean 1.6 to 1.9 eV a molecule (47% to 57% of the mean size). Their spread doesn't show this error, and how it's shared among the steps is unknown.", "A random 75 early fragments were searched again, about three times as hard and from another seed. In rev-vdW-DF2 that found a state over 0.1 eV lower (3% of a mean formation energy) in 6 of them, by at most 0.8 eV. The larger ones among them had had about 50 to 65 starts on PET-MAD, where later ones have 112."], "first_starts_that_became_something_else_on_PET-MAD": {"Ti(NH)F3* + F*": 4}, "formation_energy_eV": {"reaction": "Ti(solid) + 4 HF(g) + NH3(g) → Ti(NH)F4* + 3 H2(g)", "rev-vdW-DF2": -8.95, "r²SCAN+rVV10": -10.01, "optB88-vdW": -9.57, "RPBE": -7.34, "range": "2.67 eV, 30% of their mean size (1.06 eV without RPBE)", "signs": "agree"}, "in_rev-vdW-DF2": {"bonded": "Ti to 1 N and 4 Ti; F to 1 Ti (×3); N to 1 Ti", "bonds_to_the_slab_Å": {"Ti1–N(s)": [2.25], "Ti1–Ti(s)": [3.0, 3.17, 3.18, 3.24], "F3–Ti(s)": [2.04], "F4–Ti(s)": [1.97], "F5–Ti(s)": [2.04], "N6–Ti(s)": [1.98]}, "own_bonds_Å": {"Ti1–F2": 1.78, "Ti1–F3": 1.98, "Ti1–F4": 2.12, "Ti1–F5": 1.98, "Ti1–N6": 1.85, "N6–H7": 1.02}, "bader_charge_e": -1.43, "bader_charges_e": {"Ti1": 2.22, "F2": -0.6, "F3": -0.72, "F4": -0.73, "F5": -0.72, "N6": -1.24, "H7": 0.37}, "work_function_eV": {"clean": 3.17, "with_it": 4.65}, "d_band_centre_of_the_bonded_atoms_when_clean_eV": 0.79, "largest_move_of_a_slab_atom_Å": 0.24, "wavenumbers_cm-1": "99 106 146 148 160 161 210 241 249 293 330 346 386 387 399 460 514 600 674 697 3420", "poses_and_their_eV_above_it_on_the_structures_mesh": [["Ti to 1 N and 4 Ti; F to 1 Ti (×3); N to 1 Ti", 0.0], ["Ti to 1 N and 4 Ti; F to 1 Ti (×4)", 0.41]], "structure_Å": "Ti1 0.00 0.00 2.28; F2 -0.16 -0.03 4.05; F3 -0.58 1.87 1.99; F4 -2.06 -0.41 1.95; F5 0.19 -1.95 1.99; N6 1.80 0.36 2.05; H7 2.50 0.49 2.78; Ti(s) -2.26 -0.45 0.00; Ti(s) 0.30 -2.16 -0.04; Ti(s) -0.55 2.11 -0.04; Ti(s) 2.01 0.40 0.08; N(s) -0.11 -0.02 0.03"}, "run_times": ["a search for a fragment's poses with the learned potential PET-MAD (103 atoms): 546 s on 16 vCPUs (AMD EPYC).", "relaxations with a learned potential, and not DFT (103 atoms): 13 s on one shared H100.", "rev-vdW-DF2 relaxation of a slab, 3 runs (96 to 103 atoms): 72 to 205 s each on 16 vCPUs (AMD EPYC, Intel Xeon).", "rev-vdW-DF2 single point on a slab, with a search for lower electronic states, 3 runs (96 to 103 atoms): 53 to 964 s each on 16 vCPUs (AMD EPYC, Intel Xeon).", "r²SCAN+rVV10 single point on a slab, with a search for lower electronic states, 2 runs (96 to 103 atoms): 141 to 246 s each on 16 vCPUs (AMD EPYC).", "optB88-vdW single point on a slab, with a search for lower electronic states, 2 runs (96 to 103 atoms): 53 to 80 s each on 16 vCPUs (AMD EPYC, Intel Xeon).", "RPBE single point on a slab, with a search for lower electronic states, 2 runs (96 to 103 atoms): 106 to 125 s each on 16 vCPUs (Intel Xeon).", "rev-vdW-DF2 force constants of an adsorbate by finite differences in the DFT code, 2 runs (103 atoms): 251 to 355 s each on 16 vCPUs (AMD EPYC)."]}